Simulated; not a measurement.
{"reaction": "[Ga(C₆H₄O₂)₂(H₂O)]⁻ + C₆H₄O₂²⁻ ⇌ [Ga(C₆H₄O₂)₃]³⁻ + H₂O", "what": "Binding of C₆H₄O₂²⁻, to give Ga(III) with 3 × catecholate, at a net charge of −3", "ligand": {"name": "catecholate", "as_a_neutral_molecule": "C₆H₆O₂", "SMILES_without_its_movable_protons,_and_with_its_donors_numbered": "[O-:1]c1ccccc1[O-:2]"}, "about": "An equilibrium in water at 25 °C and infinite dilution, of the sort that decides what wet etches, cleans and polishes dissolve and keep in solution. A complex here has one central atom, and is given in its lowest form found, with whatever number of bound waters that has. Ions and ligands are crossed to fill series, so many of these species would really precipitate, polymerise or react further, or form too slowly to be seen, and none of that is considered.", "series": ["Binding of C₆H₄O₂²⁻, to give M(III) with 3 × catecholate, at a net charge of −3", "Binding of L, with a charge of −2, to give Ga(III) with 3 × L, at a net charge of −3", "Binding of C₆H₄O₂²⁻, to give Ga(III) with n × catecholate, at a net charge of +3 − 2n"], "method": {"solvent": "There are two models of the water, both inside a continuum. The fuller one gives each solute 12 explicit outer waters, beyond any that are bound to its centre. The other has no outer waters. The continuum has no hydrogen bonds, and hydrates small or highly charged ions too weakly, so without outer waters a reaction that neutralises charge is often too favourable by many powers of ten.", "structures": "The learned potential OrbMol-v2, with a cheap continuum and corrections from DFT, searched the number of bound waters, the donors, the protons' places, the shape and the conformation. The lowest forms were then relaxed in B3LYP-D4 by PySCF, in C-PCM water with SMD's radii, with def2-SVP on H to F, def2-TZVP on heavier atoms (less the main groups' f functions), and diffuse functions on N, chalcogens and halogens. They were ranked by their free energy in ωB97M-V, the main method, less 8 kJ/mol for each bound water, which is our estimate of its gain from outer waters. The lowest was given outer waters, as were any close second and any likely form with one or two more bound waters, which may last only among outer ones. The lowest of those was then taken, by that method and the potential's vibrations, or by DFT's own where those were in doubt. It's used in every method. The model with no outer waters uses the form from which that cluster was begun, which needn't be its own lowest. Except under its clusters, a species is described below as it is with no outer waters.", "outer_waters": "The learned potential searched about 250 arrangements of the outer waters on that form, and B3LYP-D4 relaxed the whole of the likeliest cluster in which the solute keeps its protons and ligands. Its vibrations are from one-sided differences of DFT's forces, less the potential's estimate of their anharmonic error. A solute X has the chemical potential of X(H₂O)₁₂, less that of (H₂O)₁₂ at a twelfth of the liquid's concentration. One minimum so stands for the liquid's many arrangements. Bound waters may come off as it relaxes, which leaves more than 12 outer ones, and those further ones are subtracted at water's own chemical potential. The solute's conformation isn't searched again among the waters, so it may keep an inner hydrogen bond that they would really open. A free ligand, or an ion with only water's ligands, usually has the mean of two or three independent searches. Any CCSD(T) value with outer waters is ωB97M-V's, plus what CCSD(T) changes in the reaction without them, in which each proton is for this counted as H₃O⁺ less H₂O. There is none if a species has another form among the waters.", "free_energies": "All methods share the terms for nuclear motion: a rigid rotor with B3LYP-D4's unscaled harmonic vibrations, from differences of its forces, with Grimme's free-rotor entropy for modes under about 100 cm⁻¹. Small imaginary wavenumbers, which waters' nearly free turns often give, count as real. The terms include the spin's multiplicity and the symmetry number, which for a complex and its clusters is that of its donors on the nearest ideal polyhedron, halved if it's chiral and its ligand isn't. A linear complex has the whole molecule's, if that is larger. Other forms, conformers and orbital degeneracy aren't counted. Solutes are at 1 mol/L, and water is the pure liquid.", "energies": "Final energies are single points by PySCF, in the def2-TZVPD basis with density fitting, in SMD's continuum of water at 25 °C, with SMD18's radii for Br and I and at least 2 Å for each metal. Elements past Kr have def2's scalar-relativistic core potentials, and there is no other relativity, no spin–orbit coupling and no counterpoise correction. The second continuum is C-PCM, with 1.2 times the van der Waals radii (1.32 Å for H, and at least 2.4 Å for metals) and no surface tensions. The values in a vacuum are on the same structures. There most ions with two or more negative charges don't bind their last electrons, which only the basis holds in.", "water": "With outer waters, a water molecule's chemical potential is the step from (H₂O)₁₂ to (H₂O)₁₃, by the means of about 16 searches of each. Without them, it's that of one molecule in the continuum, at 55.34 mol/L.", "properties": "Charges, spins and Wiberg's bond orders are of ωB97M-V's orbitals in SMD, in intrinsic atomic orbitals that are built on the free atoms' Hartree–Fock orbitals. The frontier levels are that calculation's too, where the lowest empty one is often a diffuse state, and the dipole is about the centre of mass.", "tests": "Of 464 species that were searched again with twice the starts, 13 came out over 14 kJ/mol lower with outer waters, which is 2.5 powers of ten in a constant, and 13 as much higher. The largest fall was 25 kJ/mol. Of 925 searches of outer waters on ions that had several, 1 ended over 25 kJ/mol above their middle one, or the lower of two. Such a stray is left out, but wouldn't be noticed in a complex with a ligand, which nearly always has only one. In 189 reactions with no outer waters, ωB97M-V/def2-QZVPPD was 2.9 kJ/mol from the main method on average (4.2% of their free energies' mean size). In 189 reactions with no outer waters, ωB97M-V by Psi4 was 0.9 kJ/mol from the main method on average (1.3% of their free energies' mean size).", "runs": "The runs below include those on rival forms, whose warnings needn't apply to the forms that are used."}, "results": [{"model": "with 12 outer waters", "equation": "[Ga(C₆H₄O₂)₂(H₂O)]⁻ + C₆H₄O₂²⁻ ⇌ [Ga(C₆H₄O₂)₃]³⁻ + H₂O", "known_error": "Against 553 binding constants that were measured, or follow from measured constants, ωB97M-V's values with 12 outer waters were 2.5 powers of ten off on average (50% of their mean size), with a mean error of +1.8. The other methods' average misses were: PBE0-D3(BJ) 3.3, r²SCAN-D4 2.9, CCSD(T) 2.5 (on 131). Between like-charged cases that differ only in the ion or the ligand, the 2741 changes were off by 67% of their measured mean size, and 92% of the 1754 of a power of ten or more had the right sign. Within one oxidation state, the 2708 changes were off by 67% of their measured mean size, and 92% of the 1736 of a power of ten or more had the right sign. The check of ωB97M-V, whose marks were 2 powers of ten, 50% and 85%, was missed. For the 172 with a ligand that we class, like this one, as binding by two donors, the mean error was +2.3, with a standard deviation of 1.8. For the 3 with this case's charges, the mean error was +1.6. For the 7 with this ion, the mean error was +3.3, with a standard deviation of 3.2. For the 9 with this ligand, the mean error was +2.7, with a standard deviation of 2.2.", "scatter": "Independent searches of one solute's outer waters scatter by about 6 kJ/mol, which here is a standard deviation of about 1.5 in the value.", "log₁₀ K of binding": {"ωB97M-V": 12.9, "PBE0-D3(BJ)": 9.7, "r²SCAN-D4": 11.0}, "agreement": "The 3 methods agree in sign, and span 3.2, or 25% of ωB97M-V's value. They share the structures and the model of the water, whose errors aren't in that spread."}, {"model": "with no outer waters", "equation": "[Ga(C₆H₄O₂)₂(H₂O)]⁻ + C₆H₄O₂²⁻ ⇌ [Ga(C₆H₄O₂)₃]³⁻ + H₂O", "known_error": "Against 553 binding constants that were measured, or follow from measured constants, ωB97M-V's values with no outer waters were 9.3 powers of ten off on average (185% of their mean size), with a mean error of +9.3. The other methods' average misses were: PBE0-D3(BJ) 10.0, r²SCAN-D4 10.1, LC-ωPBE-D3(BJ) 10.4, CCSD(T) 9.1 (on 188). Between like-charged cases that differ only in the ion or the ligand, the 2741 changes were off by 121% of their measured mean size, and 93% of the 1754 of a power of ten or more had the right sign. Within one oxidation state, the 2708 changes were off by 120% of their measured mean size, and 93% of the 1736 of a power of ten or more had the right sign. The check of ωB97M-V, whose marks were 2 powers of ten, 50% and 85%, was missed. For the 172 with a ligand that we class, like this one, as binding by two donors, the mean error was +9.8, with a standard deviation of 4.6. For the 3 with this case's charges, the mean error was +9.1. For the 7 with this ion, the mean error was +16.2, with a standard deviation of 8.6. For the 9 with this ligand, the mean error was +15.7, with a standard deviation of 6.3.", "log₁₀ K of binding": {"ωB97M-V": 20.7, "PBE0-D3(BJ)": 19.0, "r²SCAN-D4": 20.9, "LC-ωPBE-D3(BJ)": 19.7}, "agreement": "The 4 methods agree in sign, and span 1.9, or 9% of ωB97M-V's value. They share the structures and the model of the water, whose errors aren't in that spread.", "in_another_continuum": {"ωB97M-V in C-PCM": 24.2}}], "free_energy's_parts_kJ_per_mol": {"ωB97M-V energy in a vacuum": 132.3, "ωB97M-V SMD solvation": -276.9, "B3LYP-D4 nuclear motion, with spin and symmetry": 26.7, "total with no outer waters": -118.0, "ωB97M-V change to the model with outer waters": 44.2, "total with 12 outer waters": -73.8}, "species": [{"species": "[Ga(C₆H₄O₂)₂(H₂O)]⁻", "spin": "singlet", "coordination_number": 5, "shape": "trigonal bipyramidal", "opposite_each_other": ["phenolic O of C₆H₄O₂ and phenolic O of C₆H₄O₂"], "bonds_to_the_centre": [{"donor": "phenolic O of C₆H₄O₂", "B3LYP-D4_lengths_Å": [1.91, 1.911, 1.938, 1.938], "ωB97M-V_bond_orders": [0.55, 0.55, 0.51, 0.51]}, {"donor": "H₂O", "B3LYP-D4_lengths_Å": [2.054], "ωB97M-V_bond_orders": [0.34]}], "ωB97M-V_charges_e": {"Ga": 1.32, "C₆H₄O₂, on average": -1.27, "H₂O": 0.22}, "most_positive_proton": {"on": "O", "ωB97M-V_charge_e": 0.447, "B3LYP-D4_bond_length_Å": 0.973}, "ωB97M-V_levels_eV": {"highest filled": -7.433, "lowest empty": 0.656}, "ωB97M-V_dipole_D": 6.94, "ωB97M-V_SMD_solvation_energy_kJ_per_mol": -265.9, "B3LYP-D4_zero_point_energy_kJ_per_mol": 521.8, "symmetry_number": 1.0, "searched": {"relaxations by the learned potential": 264, "constitutions ranked by DFT": 21, "forms that DFT began to relax": 9}, "other_forms": [{"form": "[Ga(C₆H₄O₂)₂(H₂O)₂]⁻", "spin": "singlet", "shape": "octahedral", "donors": {"phenolic O of C₆H₄O₂": 4, "H₂O": 2}, "free_energy_above_it_with_no_outer_waters_kJ_per_mol": {"ωB97M-V": 4.6, "PBE0-D3(BJ)": 10.0, "r²SCAN-D4": 1.9, "LC-ωPBE-D3(BJ)": 11.2}}, {"form": "[Ga(C₆H₄O₂)₂]⁻", "spin": "singlet", "shape": "tetrahedral", "donors": {"phenolic O of C₆H₄O₂": 4}, "free_energy_above_it_with_no_outer_waters_kJ_per_mol": {"ωB97M-V": 1.3, "PBE0-D3(BJ)": -0.6, "r²SCAN-D4": 8.3, "LC-ωPBE-D3(BJ)": -4.4}}], "forms_compared_with_outer_waters": {"about": "Each is from its own search, and as DFT left it. Their free energies are by ωB97M-V and the learned potential's vibrations, and are unsure by about 10 kJ/mol. ", "forms": [{"form": "[Ga(C₆H₄O₂)₂(H₂O)]⁻", "spin": "singlet", "shape": "square pyramidal", "donors": {"phenolic O of C₆H₄O₂": 4, "H₂O": 1}, "free_energy_kJ_per_mol": 0}, {"form": "[Ga(C₆H₄O₂)₂(H₂O)₂]⁻", "spin": "singlet", "shape": "octahedral", "donors": {"phenolic O of C₆H₄O₂": 4, "H₂O": 2}, "free_energy_kJ_per_mol": 4}]}, "its_clusters_with_outer_waters": [{"hydrogen_bonds_given_to_the_outer_waters": 2, "hydrogen_bonds_taken_from_them": 7, "ωB97M-V_charge_on_them_e": -0.2, "B3LYP-D4_bonds_to_the_centre_Å": {"phenolic O of C₆H₄O₂": [1.938, 1.938, 1.947, 1.952], "H₂O": [1.936]}, "ωB97M-V_chemical_potential_less_that_with_no_outer_waters_kJ_per_mol": -55.8}]}, {"species": "C₆H₄O₂²⁻", "spin": "singlet", "ωB97M-V_most_negative_donor's_charge_e": -0.92, "ωB97M-V_levels_eV": {"highest filled": -6.271, "lowest empty": 1.374}, "ωB97M-V_dipole_D": 12.17, "ωB97M-V_SMD_solvation_energy_kJ_per_mol": -926.7, "B3LYP-D4_zero_point_energy_kJ_per_mol": 218.0, "symmetry_number": 2, "searched": {"relaxations by the learned potential": 132, "constitutions ranked by DFT": 1, "forms that DFT began to relax": 3}, "its_clusters_with_outer_waters": [{"hydrogen_bonds_given_to_the_outer_waters": 0, "hydrogen_bonds_taken_from_them": 6, "ωB97M-V_charge_on_them_e": -0.68, "ωB97M-V_chemical_potential_less_that_with_no_outer_waters_kJ_per_mol": -67.7}, {"hydrogen_bonds_given_to_the_outer_waters": 0, "hydrogen_bonds_taken_from_them": 6, "ωB97M-V_charge_on_them_e": -0.68, "ωB97M-V_chemical_potential_less_that_with_no_outer_waters_kJ_per_mol": -67.4}, {"hydrogen_bonds_given_to_the_outer_waters": 0, "hydrogen_bonds_taken_from_them": 6, "ωB97M-V_charge_on_them_e": -0.65, "ωB97M-V_chemical_potential_less_that_with_no_outer_waters_kJ_per_mol": -65.4}]}, {"species": "[Ga(C₆H₄O₂)₃]³⁻", "spin": "singlet", "coordination_number": 6, "shape": "octahedral", "bonds_to_the_centre": [{"donor": "phenolic O of C₆H₄O₂", "B3LYP-D4_lengths_Å": [2.004, 2.005, 2.005, 2.005, 2.005, 2.006], "ωB97M-V_bond_orders": [0.43, 0.43, 0.43, 0.43, 0.43, 0.43]}], "ωB97M-V_charges_e": {"Ga": 1.18, "C₆H₄O₂, on average": -1.39}, "ωB97M-V_levels_eV": {"highest filled": -6.966, "lowest empty": 0.976}, "ωB97M-V_dipole_D": 0.16, "ωB97M-V_SMD_solvation_energy_kJ_per_mol": -1438.6, "B3LYP-D4_zero_point_energy_kJ_per_mol": 680.6, "symmetry_number": 3.0, "searched": {"relaxations by the learned potential": 308, "constitutions ranked by DFT": 28, "forms that DFT began to relax": 4}, "B3LYP-D4_harmonic_wavenumbers_cm⁻¹": "16 17 34 72 74 86 150 174 175 192 205 206 223 225 245 272 284 285 316 328 329 471 472 472 509 509 525 532 533 542 586 587 587 615 615 618 618 618 625 748 748 749 758 759 760 801 801 807 859 860 861 873 874 880 927 928 929 968 970 970 1040 1041 1041 1103 1104 1104 1139 1140 1140 1232 1232 1238 1278 1278 1291 1292 1293 1296 1365 1365 1365 1471 1472 1472 1515 1515 1521 1611 1611 1611 1618 1618 1619 3153 3153 3153 3159 3159 3159 3168 3168 3169 3181 3181 3181", "B3LYP-D4_atoms_Å": "Ga 0.000 0.000 0.000; O 1.945 -0.157 0.461; C 2.481 1.039 0.724; C 3.828 1.230 1.055; C 4.331 2.517 1.319; C 3.482 3.624 1.255; C 2.125 3.451 0.926; C 1.608 2.177 0.656; O 0.331 1.948 0.337; H 4.485 0.356 1.106; H 5.387 2.645 1.575; H 3.866 4.628 1.459; H 1.451 4.312 0.875; O -0.078 -1.936 -0.517; C 0.070 -2.094 -1.836; C 0.039 -3.339 -2.477; C 0.200 -3.437 -3.871; C 0.392 -2.283 -4.634; C 0.426 -1.024 -4.007; C 0.267 -0.908 -2.620; O 0.289 0.259 -1.968; H -0.112 -4.238 -1.871; H 0.172 -4.419 -4.352; H 0.517 -2.352 -5.718; H 0.579 -0.114 -4.596; O -1.968 0.326 -0.210; C -2.626 0.076 0.926; C -4.015 0.195 1.059; C -4.648 -0.085 2.284; C -3.890 -0.488 3.385; C -2.494 -0.615 3.268; C -1.847 -0.341 2.057; O -0.525 -0.444 1.883; H -4.601 0.510 0.190; H -5.734 0.015 2.368; H -4.376 -0.706 4.341; H -1.891 -0.931 4.126", "its_clusters_with_outer_waters": [{"hydrogen_bonds_given_to_the_outer_waters": 0, "hydrogen_bonds_taken_from_them": 8, "ωB97M-V_charge_on_them_e": -0.68, "B3LYP-D4_bonds_to_the_centre_Å": {"phenolic O of C₆H₄O₂": [1.992, 1.993, 1.995, 1.999, 2.011, 2.012]}, "ωB97M-V_chemical_potential_less_that_with_no_outer_waters_kJ_per_mol": -87.5}], "the_first_cluster's_B3LYP-D4_atoms_Å": "Ga 0.000 0.000 0.000; O 1.926 -0.498 0.117; C 2.682 0.542 0.492; C 4.063 0.458 0.703; C 4.787 1.584 1.136; C 4.128 2.796 1.352; C 2.745 2.899 1.128; C 2.012 1.787 0.693; O 0.691 1.811 0.458; H 4.566 -0.497 0.532; H 5.864 1.503 1.300; H 4.686 3.673 1.692; H 2.224 3.845 1.291; O -0.430 -1.856 -0.590; C -0.452 -1.965 -1.924; C -0.730 -3.160 -2.598; C -0.746 -3.196 -4.002; C -0.483 -2.039 -4.738; C -0.205 -0.832 -4.074; C -0.187 -0.784 -2.677; O 0.052 0.348 -1.981; H -0.935 -4.061 -2.013; H -0.964 -4.137 -4.515; H -0.494 -2.065 -5.831; H 0.000 0.082 -4.637; O -1.922 0.584 0.084; C -2.499 0.172 1.231; C -3.868 0.287 1.485; C -4.406 -0.184 2.695; C -3.573 -0.773 3.648; C -2.195 -0.895 3.403; C -1.646 -0.425 2.203; O -0.342 -0.521 1.900; H -4.511 0.743 0.728; H -5.479 -0.089 2.883; H -3.988 -1.144 4.589; H -1.533 -1.358 4.140; O 1.211 0.708 3.671; H 1.532 1.499 3.211; H 0.629 0.251 2.997; O -2.677 3.076 -0.706; H -1.868 3.603 -0.505; H -2.442 2.168 -0.386; O 0.762 4.016 -2.916; H -0.067 3.509 -3.096; H 1.426 3.299 -2.802; O -4.274 -2.710 -0.921; H -3.967 -1.866 -1.324; H -3.561 -2.943 -0.284; O -3.373 -0.299 -2.019; H -2.821 0.048 -1.270; H -2.724 -0.539 -2.699; O 2.489 -2.586 1.706; H 2.822 -2.087 2.484; H 2.222 -1.861 1.078; O 2.307 1.687 -2.618; H 1.496 1.160 -2.382; H 2.839 1.682 -1.807; O -2.161 -3.297 0.824; H -2.317 -2.755 1.614; H -1.484 -2.777 0.304; O -0.195 4.238 -0.257; H 0.170 4.292 -1.169; H 0.128 3.351 0.059; O -1.433 2.342 -3.119; H -0.905 1.610 -2.710; H -1.991 2.655 -2.372; O 4.754 -3.546 0.513; H 3.935 -3.192 0.947; H 5.228 -2.757 0.213; O 3.458 -0.849 3.718; H 2.645 -0.281 3.743; H 4.047 -0.377 3.107"}], "run_times": ["a search by a learned potential (OrbMol-v2, with a cheap continuum), with single points and forces by B3LYP-D4 in C-PCM water in PySCF, 2 runs (37 to 46 atoms): 1,669 to 2,665 s each on 16 vCPUs (AMD EPYC).", "relaxation of the likeliest forms by B3LYP-D4 in C-PCM water, in PySCF, 2 runs (37 to 40 atoms): 733 to 957 s each on 16 vCPUs (AMD EPYC).", "a search by a learned potential (OrbMol-v2, with a cheap continuum), with single points by B3LYP-D4 in C-PCM water in PySCF, 2 runs (3 to 12 atoms): 18 to 85 s each on 8 vCPUs (AMD EPYC).", "relaxation of the likeliest forms by B3LYP-D4 in C-PCM water, in PySCF, 2 runs (3 to 12 atoms): 17 to 85 s each on 4 vCPUs (AMD EPYC).", "vibrations by B3LYP-D4 in C-PCM water, in PySCF, 2 runs (3 to 12 atoms): 5 to 221 s each on 4 vCPUs (AMD EPYC).", "def2-TZVPD single points in PySCF, in four functionals in SMD water, and in ωB97M-V also in C-PCM and a vacuum, 2 runs (3 to 12 atoms): 11 to 171 s each on 4 vCPUs (AMD EPYC).", "def2-TZVPD single points in PySCF, in four functionals in SMD water, and in ωB97M-V also in C-PCM and a vacuum, 4 runs (25 to 31 atoms): 730 to 1,437 s each on 8 vCPUs (AMD EPYC).", "vibrations by B3LYP-D4 in C-PCM water, in PySCF, 2 runs (25 to 28 atoms): 1,053 to 1,381 s each on 16 vCPUs (Intel Xeon).", "vibrations by B3LYP-D4 in C-PCM water, in PySCF, 3 runs (31 to 37 atoms): 1,114 to 1,496 s each on 32 vCPUs (AMD EPYC).", "a search of outer waters by a learned potential (OrbMol-v2, with a cheap continuum), 6 runs (48 to 73 atoms): 1,015 to 2,220 s each on 32 vCPUs (AMD EPYC).", "relaxation with outer waters by B3LYP-D4 in C-PCM water, in PySCF, 3 runs (64 to 73 atoms): 771 to 6,032 s each on 32 vCPUs (AMD EPYC, Intel Xeon).", "def2-TZVPD single points in PySCF, in three functionals in SMD water, 3 runs (64 to 73 atoms): 1,144 to 1,694 s each on 60 vCPUs (Intel Xeon).", "vibrations with outer waters by B3LYP-D4 in C-PCM water, in PySCF, 16 runs (48 to 73 atoms): 985 to 9,757 s each on 32 vCPUs (AMD EPYC, Intel Xeon).", "relaxation with outer waters by B3LYP-D4 in C-PCM water, in PySCF, 3 runs (48 atoms): 545 to 1,096 s each on 16 vCPUs (AMD EPYC).", "def2-TZVPD single points in PySCF, in three functionals in SMD water, 3 runs (48 atoms): 778 to 1,150 s each on 16 vCPUs (AMD EPYC, Intel Xeon).", "def2-TZVPD single points in PySCF, in four functionals in SMD water, and in ωB97M-V also in C-PCM and a vacuum, 3 runs (37 to 40 atoms): 2,012 to 2,392 s each on 16 vCPUs (AMD EPYC, Intel Xeon)."]}